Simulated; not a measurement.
{"formula": "Sr3PdCu3", "space_group": "C2/m", "property": "plasma frequency and Fermi velocity", "method": {"name": "r²SCAN", "program": "The DFT code and BoltzTraP2 26.3.1", "known_error": "In our tests on 28 metals, its plasma frequencies missed the measured ones by 13% in the median and were mostly too high, most of all in the magnets Fe and FeSn, at 1.7 and 2.6 times the measured."}, "notes": ["BoltzTraP2 interpolated the bands from 3727 irreducible k-points. The sums over the Fermi surface are at 300 K, without spin–orbit coupling. The plasma frequency is Drude's, unscreened. All electrons are taken to have one mean free path λ, which isn't calculated. Correlations that make electrons heavier are left out."], "values": {"plasma_frequency_eV": 3.08, "rms_fermi_velocity_1e5_m_per_s": 4.77, "resistivity_times_mean_free_path_1e-16_ohm_m2": 26.3, "lowest_plasma_frequency_eV": 2.64, "highest_plasma_frequency_eV": 3.52, "resistivity_times_mean_free_path_along_best_axis_1e-16_ohm_m2": 20.4, "resistivity_times_mean_free_path_along_worst_axis_1e-16_ohm_m2": 35.9}, "structure": {"cell": {"a": 11.254, "b": 4.378, "c": 15.414, "beta": 108.52}, "sites": [["Sr", "4i", 0.0424, 0, 0.2692], ["Sr", "4i", 0.1746, 0, 0.5773], ["Sr", "4i", 0.3182, 0, 0.9052], ["Pd", "4i", 0.4046, 0, 0.1274], ["Cu", "4i", 0.0484, 0, 0.9413], ["Cu", "4i", 0.3461, 0, 0.2742], ["Cu", "4i", 0.4816, 0, 0.576]], "relaxed_in": "r²SCAN", "starting_structure": "a calculated one from the Alexandria database"}, "ground_state": {"method": "r²SCAN", "program": "dft", "energy_above_hull_meV_per_atom": 51, "magnetic_order": "none"}, "notes_on_the_results": {"notes": ["The plasma frequency is 3.52 eV at 5° from c, 3.02 along b and 2.64 at 5° from the normal to the bc plane, with a root mean square of 3.08. On their own k-mesh, these sums have 0.41 states per eV and atom at the Fermi level.", "The resistivity times λ is 20.4 × 10⁻¹⁶ Ω m² at 3° from c, 26.9 along b and 35.9 at 3° from the normal to the bc plane, with a harmonic mean of 26.3."]}, "run_times": {"this_property": ["r²SCAN single point with band energies, 14 runs (14 atoms, 144 k-points): from 11 s (bands at 64 k-points) to 97 s (bands at 320 k-points) on 16 vCPUs, summing to 13 min.", "BoltzTraP2, band interpolation and Boltzmann transport, 4 runs (14 atoms, 7 bands): from 4 s (64 irreducible k-points) to 10 s (1,256 irreducible k-points) on 4 vCPUs (AMD EPYC), summing to 24 s.", "BoltzTraP2, band interpolation and Boltzmann transport (14 atoms, 7 bands, 3,727 irreducible k-points): 48 s on 32 vCPUs (AMD EPYC).", "Together these used 4.0 vCPU-hours."]}}